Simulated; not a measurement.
{"formula": "LaRh3Ga2", "space_group": "P6/mmm", "property": "optical response and colour of a metal", "method": {"name": "r²SCAN", "program": "dft", "known_error": "In our tests on 21 metals, its reflectance near 633 nm missed the measured one by 4 percentage points in the median, but by 19 to 28 in copper, TiN and AuAl₂, and in an earlier test by 38 in VN."}, "notes": ["The spectrum is that of independent particles, without local fields or spin–orbit coupling. The free electrons' damping isn't calculated, but taken as 0.1 eV. The transitions between bands are smeared by 0.1 eV, and their lifetimes, which would smooth peaks and dips, are left out.", "A reflectance is a flat surface's at normal incidence, and the colour is that of its mirror reflection in daylight. They and ε are means over polarisations. The film is free-standing and has that mean ε, and the sunlight is AM1.5G. The sphere is far smaller than the wavelength, and a value for a range is a mean over photon energy. The dip is the lowest clear local minimum from 390 to 750 nm, and its place is only rough.", "r²SCAN misplaces the f levels of La, so the transitions from or to them are unreliable.", "The lowest plasmon is taken as the first energy at which ε₁ rises through zero with an ε₂ under 2, or under 5 if that zero is sharp. The strongest peak of energy loss can lie far higher."], "values": {"unscreened_plasma_energy_of_free_electrons_eV": 5.34, "least_unscreened_plasma_energy_over_polarisations_eV": 3.39, "polarisation_of_plasmon_and_onset": "along c", "lowest_plasmon_eV": 7.4, "interband_onset_eV": null, "reflectance_percent": {"450 nm": 45, "550 nm": 64, "633 nm": 59, "650 nm": 59}, "permittivity_at_633_nm": {"ε1": -0.55, "ε2": 17}, "dip_in_reflectance": {"wavelength_nm": 410, "reflectance_percent": 44}, "interband_ε2": {"0.5 eV": 28, "0.75 eV": 39, "1 eV": 44, "1.25 eV": 30, "1.5 eV": 18, "2 eV": 17, "3 eV": 11, "5 eV": 7.9}, "plasmonic_quality_−ε1/ε2_at_633_nm": 0.03, "colour_CIELAB": {"L*": 83, "a*": -8, "b*": 15, "C*": 17}, "sunlight_absorbed_by_an_opaque_piece_percent": 38, "daylight_through_a_10_nm_film_percent": 26, "width_of_hyperbolic_range_eV": 0.0, "absorption_of_a_small_sphere_in_water_um2_per_um3": {"400 to 700 nm": 20, "700 to 1350 nm": 4.6}, "mean_interband_ε2_from_800_to_2500_nm": 33}, "structure": {"cell": {"a": 5.654, "c": 3.79}, "sites": [["La", "1a", 0, 0, 0], ["Rh", "3g", 0.5, 0, 0.5], ["Ga", "2c", "1/3", "2/3", 0]], "relaxed_in": "r²SCAN", "starting_structure": "a calculated one from the Materials Project"}, "ground_state": {"method": "r²SCAN", "program": "dft", "energy_above_hull_meV_per_atom": 0, "magnetic_order": "none"}, "notes_on_the_results": {"notes": ["The free electrons' plasma energy is 5.34 eV (3.4 across c and 7.9 along c). The plasmon is given for light polarised along c, where the crystal conducts best. That polarisation's ε₁ first rises through zero at 2.83 eV, but with an ε₂ of 8.0 that is too damped to count as a plasmon. The lowest zero that is sharp, or has little loss, is the plasmon at 7.40 eV. By axis, the lowest plasmons are: none under 8 eV (a zero at 0.56 eV is too damped) across c and 7.40 eV (a zero at 2.83 eV is too damped) along c.", "Up to 8 eV, the mean ε₂ of the transitions between bands has local peaks of 45 at 0.9 eV and 19 at 2.1 eV. For light polarised along c, the ε₂ of the transitions between bands is already over 1 at 0.3 eV, the lowest energy that is looked at, so no onset is given. A clear window, in which it stays under 1 just above the plasmon, is looked for only where the plasmon lies under 5 eV.", "At 633 nm, by axis, ε is 6.6 + 21i across c and −15 + 10i along c. Depending on the polarisation, it reflects 50% across c and 77% along c, a contrast of 27 points.", "Between 0.5 and 5 eV, a small sphere of it in water absorbs with its most prominent peak at 2.60 eV, where its cross-section for each volume is 32 μm² per μm³ and ε is −3.1 + 6.0i for the polarisation that absorbs most. By 5 eV that cross-section has risen further, to 54. The sphere's plasmon needs ε₁ near −3.5 and a small ε₂.", "From 6.57 eV to 7.40 eV, ε₁ is negative for one polarisation and positive for another, and that is the widest of several such stretches. But to count as hyperbolic it has to be larger in size than ε₂ in both, and no such range is 0.05 eV wide. Within that stretch it comes nearest at 6.92 eV, where ε is 1.5 + 4.3i across c and −1.2 + 2.7i along c."]}, "run_times": {"this_property": ["r²SCAN single point with independent-particle optics (6 atoms, 768 k-points, 59 empty bands): 31 min on 4 vCPUs (Intel Xeon)."]}}